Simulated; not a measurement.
{"formula": "LaCuSnS3", "space_group": "P2_1/m", "property": "band gap under pressure", "method": {"name": "r²SCAN, from cells of slightly less and more volume with the shape and atoms relaxed, at 0 K", "program": "dft", "known_error": "In our tests of r²SCAN on nine mostly stiff crystals without moments, the gap's dE/d ln V was on average 1.0 eV from the measured one and its dE/dP 7 meV per GPa, though a soft crystal's error per GPa can be many times that."}, "notes": ["The slopes leave out spin–orbit coupling, which can change them.", "The remaining notes are on the crystal's structure and ground state.", "r²SCAN puts Cu's and Ag's filled d levels too high, so such a compound's gap is typically 0.6 to 1.1 eV too narrow, and can close."], "values": {"gap_slope_with_pressure_meV_per_GPa": -31.2, "gap_slope_with_log_volume_eV": 1.49, "least_direct_gap_slope_with_log_volume_eV": 1.51, "hydrostatic_bulk_modulus_GPa": 47.6}, "structure": {"cell": {"a": 8.588, "b": 3.905, "c": 8.591, "beta": 94}, "sites": [["La", "2e", 0.2141, 0.25, 0.1444], ["Cu", "2e", 0.5792, 0.25, 0.0881], ["Sn", "2e", 0.1758, 0.25, 0.6376], ["S", "2e", 0.533, 0.25, 0.8117], ["S", "2e", 0.8541, 0.25, 0.1165], ["S", "2e", 0.8744, 0.25, 0.6199]], "relaxed_in": "r²SCAN", "starting_structure": "a calculated one from the Alexandria database"}, "ground_state": {"method": "r²SCAN", "program": "dft", "energy_above_hull_meV_per_atom": 76, "band_gap_eV": 1.27, "band_gap_with_spin_orbit_eV": 1.26, "magnetic_order": "none"}, "notes_on_the_results": {"notes": ["With 2% less and more volume (steps of 0.02 in ln V), and the shape and atoms relaxed, the pressure changes by +1.02 and −0.89 GPa, which is a bulk modulus of 47.6 GPa. Each 1% of volume changes a by 0.32%, b by 0.21% and c by 0.46%, and the angles too.", "The r²SCAN gap changes by −28 meV when squeezed and by +31 meV when stretched, so dE/d ln V is 1.49 eV and dE/dP is −31.2 meV per GPa.", "The least direct gap changes by −29 meV when squeezed and by +32 meV when stretched, so its dE/d ln V is 1.51 eV and its dE/dP is −31.8 meV per GPa."]}, "run_times": {"this_property": ["r²SCAN relaxation in a fixed cell, 9 runs (12 atoms, 150 k-points): from 20 s (3 steps) to 39 s (5 steps) on 16 vCPUs (Intel Xeon), summing to 4.4 min.", "r²SCAN single point with band energies, 3 runs (12 atoms, 36 k-points, bands at 46 k-points): 20 to 26 s each on 4 vCPUs (Intel Xeon), summing to 69 s.", "Together these used 75 vCPU-minutes."]}}